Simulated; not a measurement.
{"material": "HfO2 with P on 12.5% of the cation sites and compensating vacancies on 3.12% of the cation sites, stress-free", "series": ["Fluorite oxides with 4 P on cation sites and 1 cation vacancy, in a cell of 32 formula units, stress-free: the host changes", "HfO2 with 4 X on cation sites and 1 cation vacancy, in a cell of 32 formula units, stress-free: the element X changes"], "method": "Plane-wave PAW DFT in our DFT code, with static nuclei, in a neutral periodic cell of 32 formula units, Hf27P4O64. Structures were searched with the learned potential PET-MAD, which also proposed the steps, and relaxed on r²SCAN+rVV10's forces at the k-point (¼, ¼, ¼). Values in r²SCAN, PBEsol and LDA are each relaxed again in that functional, on its own lattice, and HSE06's are single points on the r²SCAN+rVV10 structures. Energies, gaps and charges are taken on four k-points that include Γ, after a search for lower electronic states, which also tries spin in the main method, and in the others if the gap is narrow. A gap is between the last filled and the first empty level there, a defect's included. The smooth cutoff is centred at 570 eV, or 510 eV in HSE06. The cell's edges are free and its angles held, but for the monoclinic phase's own. The polar phase's long axis is a, its polar and spacer layers alternate along b, and its polar axis is c. Space groups are those of the pure oxides. Each phase was tested for a plateau by relaxing its atoms further, towards 0.001 eV/Å, and then its cell if they moved, and any fall of over 0.5 meV per formula unit was kept. The cations are in one fixed quasi-random arrangement. VASP 6.6.1 repeated the r²SCAN+rVV10 points at (¼, ¼, ¼) and 600 eV. Coordinations are Hoppe's effective ones, with their weighted bond lengths. PET-MAD tried each compensating vacancy or guest anion on each site in turn, separately in each stress-free phase. The search for the tetragonal phase leans against forms in which Hf and Zr lose their eighth bond, and of two searches for a sevenfold phase, one that keeps it whole is preferred to one that half collapses. Two cells' levels are lined up by the mean electrostatic potential at their O atoms. There is no vibrational, surface or interface energy.", "known_errors": ["The checks against measurements give mean differences, for r²SCAN+rVV10 unless another method is named. Our marks were set beforehand. A value's is in brackets, and changes between compositions or stresses have to be within 50% of their size, with 80% going the right way.", "The polar phase's lattice constants, against measured ones of HfO2 with Ce, Y or Zr and of ZrO2: 0.6% off on 16 values (mark 1%). This met our marks.", "The HSE06 gap, against a film of Hf0.5Zr0.5O2: 6% too high on 1 value (mark 10%). This met our marks.", "The tetragonal phase's energy over the monoclinic's at 0 K, against the heats of that change in hot HfO2 and ZrO2: 28% too high on 2 values (mark 30%); the change is 98% off. This missed our marks.", "Whether the dopants with which one lab found a high remanent polarisation (Y, La, Sr, Ba, Nd, Sm and Er) favour polar over monoclinic HfO2, at 6.25%, more than those with a low one (Al, Ga, In, Mg, Co and Ni): 42 of 42 pairs go the right way. This met our marks. The order within either group wasn't tested.", "Which way HfO2's phases move with more Y, Sr, Ba, Mg or Ce, against experiment: 5 of 6 go the right way. This met our marks. The wrong one is Mg's.", "Other dopants weren't checked, nor the effects of vacancies or strain.", "VASP's r²SCAN+rVV10 differs by 6% on 23 energies (of 36 meV per formula unit on average).", "In undoped crystals, on 33 energies (of 47 meV per formula unit on average), the differences from the RPA are 6% for r²SCAN+rVV10, 33% for r²SCAN, 13% for PBEsol, 35% for LDA and 50% for HSE06.", "A doped cell's stress-free phases are searched twice, the second time harder. So a lower form may remain.", "Another quasi-random arrangement of the dopants changed 84 energies between phases by 24% on average, and 28 meV per formula unit at most."], "doubts": ["Some of these results are doubtful; see the notes after them."], "energy_over_the_monoclinic_phase_meV_per_formula_unit": {"tetragonal (P4₂/nmc)": {"r²SCAN+rVV10": -6.0, "LDA": -1.5, "HSE06": 22.3, "r²SCAN+rVV10 in VASP": -2.2, "methods_agree_on_the_sign": "no among these, but there is no value in r²SCAN and PBEsol"}}, "lowest_of_these": {"r²SCAN+rVV10": "tetragonal", "r²SCAN": "monoclinic", "PBEsol": "monoclinic", "LDA": "tetragonal or monoclinic (within 2 meV)", "HSE06": "monoclinic", "r²SCAN+rVV10 in VASP": "tetragonal"}, "r²SCAN+rVV10_over_the_polar_phase_in_two_other_quasi_random_arrangements_searched_once_meV_per_formula_unit": ["no polar phase was found", "no polar phase was found"], "phases": {"polar orthorhombic (Pca2₁)": {"search": "PET-MAD relaxed 105 starts, of which 0 kept this phase, and r²SCAN+rVV10 refined 2.", "not_found": "In r²SCAN+rVV10 it distorted past our own limits for counting it as that phase, or changed its variant. It ended 0.44 Å rms from the pure polar phase, with 11 atoms over 0.7 Å from its sites, and 39% of the way to the tetragonal phase. That end lies at +40.2 meV per formula unit from the monoclinic phase."}, "monoclinic (P2₁/c)": {"search": "PET-MAD relaxed 145 starts, of which 71 kept this phase, and r²SCAN+rVV10 refined 3.", "r²SCAN+rVV10": {"a_b_c_A": [5.301, 5.104, 5.121], "angles_deg": [90.0, 90.0, 97.7], "volume_per_cation_site_A3": 34.33, "by_element": {"P": {"coordination": 4.0, "bond_A": 1.549, "bader_charge_e": 3.88}, "Hf": {"coordination": 6.3, "bond_A": 2.112, "bader_charge_e": 2.72}, "O": {"coordination": 2.6, "bond_A": 1.964, "bader_charge_e": -1.39}}}, "r²SCAN": {"a_b_c_A": [5.318, 5.123, 5.135], "angles_deg": [90.0, 90.0, 97.7]}, "PBEsol": {"a_b_c_A": [5.3, 5.11, 5.129], "angles_deg": [90.0, 90.0, 98.0]}, "LDA": {"a_b_c_A": [5.25, 5.06, 5.086], "angles_deg": [90.0, 90.0, 98.1]}, "gap_eV": {"r²SCAN+rVV10": 4.39, "r²SCAN": 4.42, "PBEsol": 3.86, "LDA": 3.81, "HSE06": 5.52}, "lowest_sites_found": [{"what": "cation vacancy", "bonded_sites": ["O", "O", "O", "O", "O", "O", "O"], "nearest_dopant_A": 3.4}]}, "antipolar orthorhombic (Pbca)": {"search": "PET-MAD relaxed 121 starts, of which 29 kept this phase, and r²SCAN+rVV10 refined 2.", "not_found": "In r²SCAN+rVV10 it distorted past our own limits for counting it as that phase. It ended 0.40 Å rms from the pure antipolar phase, with 8 atoms over 0.7 Å from its sites, and 26% of the way to the polar phase. That end lies at +73.2 meV per formula unit from the monoclinic phase."}, "tetragonal (P4₂/nmc)": {"search": "PET-MAD relaxed 161 starts, of which 79 kept this phase, and r²SCAN+rVV10 refined 8.", "r²SCAN+rVV10": {"a_b_c_A": [5.299, 4.984, 5.02], "volume_per_cation_site_A3": 33.14, "by_element": {"P": {"coordination": 4.0, "bond_A": 1.556, "bader_charge_e": 3.88}, "Hf": {"coordination": 6.1, "bond_A": 2.107, "bader_charge_e": 2.73}, "O": {"coordination": 2.6, "bond_A": 1.963, "bader_charge_e": -1.4}}, "rms_shift_from_the_pure_phase_A": 0.41, "share_of_Hf_and_Zr_with_eight_bonds_of_those_that_vacancies_allow": 0.37}, "LDA": {"a_b_c_A": [5.228, 4.948, 4.977]}, "gap_eV": {"r²SCAN+rVV10": 4.69, "LDA": 4.11, "HSE06": 5.85}, "lowest_sites_found": [{"what": "cation vacancy", "bonded_sites": ["O", "O", "O", "O", "O", "O", "O", "O"], "nearest_dopant_A": 3.6}]}, "non-polar orthorhombic (Pbcn)": {"search": "PET-MAD relaxed 137 starts, of which 52 kept this phase, and r²SCAN+rVV10 refined 10.", "not_found": "In r²SCAN+rVV10 it relaxed to a structure nearer to the tetragonal phase. It ended 0.47 Å rms from the pure tetragonal phase, with 9 atoms over 0.7 Å from its sites, and 38% of the way to the polar phase. That end lies at +63.9 meV per formula unit from the monoclinic phase."}}, "r²SCAN+rVV10_structure_of_the_polar_start's_end": {"cell_A": [[10.505, 0.0, 0.0], [0.0, 10.086, 0.0], [0.0, 0.0, 10.078]], "fractional_positions": {"P": "0.0630 0.9662 0.9681; 0.2250 0.4494 0.2882; 0.5199 0.4377 0.5176; 0.4875 0.7786 0.7659", "Hf": "0.9986 0.0021 0.5310; 0.9804 0.2349 0.2660; 0.9774 0.2405 0.7756; 0.0169 0.5219 0.0192; 0.0085 0.5017 0.5169; 0.0104 0.7626 0.2599; 0.0028 0.7634 0.7558; 0.2391 0.0200 0.2490; 0.2656 0.2397 0.0136; 0.2520 0.2042 0.5353; 0.2255 0.4830 0.7703; 0.2733 0.7394 0.9993; 0.2486 0.7280 0.4897; 0.4994 0.0095 0.0146; 0.5122 0.0044 0.5021; 0.4954 0.2568 0.2623; 0.4688 0.2226 0.7655; 0.5082 0.5202 0.9903; 0.4913 0.7540 0.2567; 0.7396 0.0204 0.2568; 0.7330 0.0148 0.7685; 0.7574 0.2645 0.0186; 0.7627 0.2436 0.5168; 0.7366 0.5286 0.2499; 0.7502 0.5270 0.7575; 0.7754 0.7692 0.0236; 0.7700 0.7445 0.4982", "O": "0.1477 0.1817 0.1671; 0.1095 0.1070 0.3994; 0.1120 0.1339 0.6527; 0.0788 0.1118 0.9264; 0.0956 0.4407 0.2079; 0.1832 0.3742 0.4180; 0.0613 0.3943 0.6876; 0.1576 0.3856 0.9406; 0.1295 0.6793 0.1115; 0.0814 0.6445 0.4024; 0.1831 0.5862 0.6097; 0.1012 0.6253 0.8661; 0.0789 0.9416 0.1177; 0.1747 0.8566 0.3419; 0.1109 0.8473 0.6103; 0.1611 0.8804 0.8914; 0.3922 0.1346 0.1422; 0.3616 0.0993 0.3865; 0.3881 0.0930 0.6328; 0.3527 0.1074 0.8975; 0.3212 0.3678 0.2041; 0.4347 0.3251 0.4551; 0.3083 0.3239 0.6902; 0.4202 0.3466 0.9369; 0.4096 0.6445 0.1151; 0.2879 0.5800 0.3246; 0.4558 0.5669 0.5044; 0.3448 0.5870 0.8896; 0.3399 0.8899 0.1255; 0.4141 0.8386 0.4208; 0.3768 0.7468 0.6763; 0.4326 0.8484 0.8933; 0.6307 0.1516 0.1367; 0.6138 0.1486 0.3856; 0.6297 0.1310 0.6373; 0.5954 0.1386 0.8890; 0.5757 0.4138 0.1723; 0.6496 0.4117 0.4359; 0.5549 0.3928 0.6619; 0.6688 0.4239 0.9165; 0.6495 0.6430 0.0959; 0.6397 0.6784 0.3475; 0.6768 0.6299 0.6172; 0.5698 0.6640 0.8318; 0.5806 0.9094 0.1819; 0.6772 0.9164 0.4392; 0.5723 0.8836 0.6920; 0.6767 0.9129 0.9378; 0.8730 0.1271 0.1423; 0.8614 0.1102 0.3920; 0.8751 0.1185 0.6408; 0.8304 0.1462 0.8787; 0.8368 0.3652 0.1852; 0.9252 0.3369 0.4367; 0.8168 0.3588 0.6754; 0.9160 0.3726 0.9327; 0.8932 0.6224 0.1437; 0.8549 0.5884 0.3984; 0.9180 0.6231 0.6447; 0.8560 0.6487 0.8861; 0.8390 0.8612 0.1851; 0.9266 0.8542 0.4197; 0.8483 0.8711 0.6734; 0.9374 0.8992 0.9187"}}, "notes_on_the_results": {"doubts": ["The cell that is listed as tetragonal is so only on average. It has distorted with the cell's own period, and only 37% of the Hf and Zr that could have eight bonds keep them. An undistorted tetragonal phase would lie higher.", "In r²SCAN, the tetragonal phase distorted past our own limits for counting it as that phase. It ended 0.42 Å rms from the pure tetragonal phase, with 5 atoms over 0.7 Å from its sites, and 17% of the way to the Pbcn phase.", "In PBEsol, the tetragonal phase distorted past our own limits for counting it as that phase. It ended 0.42 Å rms from the pure tetragonal phase, with 5 atoms over 0.7 Å from its sites, and 13% of the way to the polar phase."]}, "run_times": ["one phase's search with PET-MAD, and its r²SCAN+rVV10 relaxations in our DFT code, 20 runs (95 atoms): 546 to 3,168 s each on 8 vCPUs (AMD EPYC, AMD EPYC 9755, Intel Xeon).", "tighter r²SCAN+rVV10 relaxations of the phases in our DFT code, 5 runs (95 atoms): 54 to 736 s each on 8 vCPUs (AMD EPYC, Intel Xeon).", "r²SCAN+rVV10 single points in our DFT code, with a search for lower electronic states and Bader charges (95 atoms): 1,282 s on 16 vCPUs (Intel Xeon).", "the phases, bands and saddle relaxed again in r²SCAN, in our DFT code, with steps from PET-MAD (95 atoms): 214 s on 8 vCPUs (AMD EPYC).", "tighter r²SCAN relaxations of the phases in our DFT code (95 atoms): 455 s on 8 vCPUs (Intel Xeon).", "r²SCAN single points in our DFT code, with a search for lower electronic states (95 atoms): 46 s on 16 vCPUs (AMD EPYC).", "the phases, bands and saddle relaxed again in PBEsol, in our DFT code, with steps from PET-MAD (95 atoms): 192 s on 8 vCPUs (AMD EPYC).", "tighter PBEsol relaxations of the phases in our DFT code (95 atoms): 147 s on 8 vCPUs (Intel Xeon).", "PBEsol single points in our DFT code, with a search for lower electronic states (95 atoms): 12 s on 16 vCPUs (AMD EPYC).", "the phases, bands and saddle relaxed again in LDA, in our DFT code, with steps from PET-MAD (95 atoms): 205 s on 8 vCPUs (AMD EPYC).", "tighter LDA relaxations of the phases in our DFT code (95 atoms): 253 s on 8 vCPUs (Intel Xeon).", "LDA single points in our DFT code, with a search for lower electronic states (95 atoms): 63 s on 16 vCPUs (Intel Xeon).", "HSE06 single points in our DFT code, with a search for lower electronic states (95 atoms): 571 s on 16 vCPUs (AMD EPYC)."]}